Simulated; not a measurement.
{"formula": "K3AlAs2", "space_group": "P-1", "property": "point defect", "of": {"defect": "K vacancy", "site": ["K", "2i", 0.2157, 0.5809, 0.257]}, "method": {"name": "r²SCAN+rVV10 supercell at one k-point, searched from several starting structures in PBEsol, corrected for its size, and set against HSE06's band edges", "program": "VASP 6.6.1, with our DFT code for the band edges and the permittivity, and pydefect 0.10.1 for the correction", "known_error": "This sort of defect wasn't checked systematically, but donors' levels deeper than 0.1 eV were 0.4 eV from measured ones on average, and anion vacancies' 0.6 eV, and localised holes were up to 0.8 eV too deep; formation energies were 0.5 eV off for Schottky and Frenkel pairs, nearly all in halides, and a like calculation of neutral oxygen vacancies was 0.8 eV off."}, "caution": "Some of these results are doubtful; see the notes after them.", "values": {"host_band_gap_eV": 1.16, "stable_charges": [0, -1], "further_charges_may_be_stable": true, "transition_levels": [{"charges": "0/-1", "above_valence_band_eV": 0.38, "below_conduction_band_eV": 0.78}], "formation_energy_with_fermi_level_at_valence_band_top_eV": {"0": 0.39, "-1": 0.77}, "formation_energy_with_fermi_level_in_mid_gap_eV": 0.19, "growth_for_these_energies": {"favours_the_defect": "most", "chemical_potentials_from_elements_at_0_K_eV": {"K": -0.51}, "in_equilibrium_with": ["solid K₃Al₂As₃ from the Materials Project", "solid K₅As₄ from the Materials Project"]}, "opposite_growth": {"chemical_potentials_from_elements_at_0_K_eV": {"K": -0.08}, "in_equilibrium_with": ["elemental Al", "solid K₆AlAs₃ (structure by analogy)"], "adds_to_formation_energy_eV": 0.43}, "unpaired_electrons": {"0": 1, "-1": 0}}, "structure": {"cell": {"a": 8.983, "b": 12.05, "c": 15.443, "alpha": 96.96, "beta": 106.77, "gamma": 108}, "sites": [["K", "2i", 0.0122, 0.2611, 0.317], ["K", "2i", 0.0182, 0.101, 0.6941], ["K", "2i", 0.0698, 0.3923, 0.5897], ["K", "2i", 0.1531, 0.5812, 0.9757], ["K", "2i", 0.1701, 0.0747, 0.1562], ["K", "2i", 0.2157, 0.5809, 0.257], ["K", "2i", 0.3061, 0.8743, 0.9796], ["K", "2i", 0.3323, 0.7443, 0.6179], ["K", "2i", 0.3847, 0.3994, 0.8519], ["K", "2i", 0.3994, 0.8793, 0.4155], ["K", "2i", 0.4198, 0.0698, 0.7543], ["K", "2i", 0.4643, 0.4178, 0.3086], ["Al", "2i", 0.0867, 0.2318, 0.9468], ["Al", "2i", 0.1683, 0.1109, 0.5098], ["Al", "2i", 0.4173, 0.3559, 0.5088], ["Al", "2i", 0.4287, 0.2815, 0.0771], ["As", "2i", 0.1337, 0.9061, 0.54], ["As", "2i", 0.172, 0.7942, 0.1586], ["As", "2i", 0.2269, 0.373, 0.0948], ["As", "2i", 0.2775, 0.1284, 0.9315], ["As", "2i", 0.2852, 0.5112, 0.4614], ["As", "2i", 0.3023, 0.6635, 0.8147], ["As", "2i", 0.3071, 0.1582, 0.3916], ["As", "2i", 0.3661, 0.2797, 0.646]], "relaxed_in": "r²SCAN+rVV10", "starting_structure": "a measured one from the Crystallography Open Database"}, "ground_state": {"method": "r²SCAN+rVV10", "program": "our DFT code", "energy_above_hull_meV_per_atom": 0, "magnetic_order": "none"}, "notes_on_the_results": {"notes": ["Charges from +1 to −1 were calculated, in a supercell of 96 atoms whose images lie 12.6 Å apart. There, at one mean-value k-point, away from Γ, VASP relaxed 13 defect structures with PBEsol, and then, with r²SCAN+rVV10, the best at each charge that the defect held. A relaxation stops, often at its first step in the second functional, once it is predicted to gain under 4 meV more in the first or 8 meV in the second, and that gain is counted. One that runs out of steps may have up to 50 meV left. The size correction (after Kumagai and Oba) uses a static permittivity of 9.0 to 13.5 by axis. Of three sites it is on the one that is lowest at a charge of −1, by 0.13 and 0.51 eV in PBEsol. Its other charges were started only there, and on another site its levels may differ. Of the twelve sites that K has, only three were calculated.", "Aligned by the mean electrostatic potential, HSE06's valence-band top lies 0.24 eV below r²SCAN+rVV10's, and its conduction-band bottom 0.10 eV above r²SCAN+rVV10's, whose gap is 0.81 eV with the supercell's settings. Unless it is said below, a deep level stays put while those edges move, so its depth changes by that edge's shift.", "At the level (0/−1) the hole is localised on a pair of As that were 4.27 Å apart, though it is at the point of spreading. Its energy is taken from the orbital that it empties, in the distorted cell with that orbital filled, since r²SCAN would spread it out, and moves with the valence-band top from r²SCAN to HSE06. In our tests holes that spread this far over their neighbours came out 0.2 to 0.3 eV too deep in a cell of the usual size. It isn't known whether the defect can turn positive, since no starting structure put a second hole into the first one's distortion.", "At a charge of −1, one K atom nearby moves 3.2 Å, into the empty site (so that the vacancy is then on that atom's site), and then has 4 As at 3.30 to 3.54 Å and 5 K at 3.67 to 3.90 Å. At a charge of 0 the defect has the localised hole. It is shared by two As, which close from 4.27 to 4.13 Å and hold 33% and 14% of its orbital.", "The following capture's numbers are only for information, and aren't settled, since the carrier is loosely trapped, and in GaN such a one's emission came out 0.8 eV too low. At a charge of 0 the defect can capture an electron from the conduction-band bottom, which frees 0.78 eV. The atoms then move, by 2.5 amu^½ Å in mass-weighted distance, and give 0.25 eV to phonons, so the emission peaks at 0.53 eV. Of that relaxation, 0.11 eV is the correction for the cell's size, mostly for the ions' polarisation beyond it. The motion and its forces are only those within the cell. By the forces that set off that motion, the phonons' mean energy is 23 meV, and so the Huang–Rhys factor is 11. That makes the band 0.18 eV wide at half its height in the cold, and 0.27 eV at 300 K. The two states' parabolas cross 0.29 eV up, which is the classical barrier to capture without light. Any error in HSE06's gap passes into these energies.", "With the Fermi level less than 0.38 eV below the conduction-band bottom its energy is below zero, so it would form until it had pushed the Fermi level back.", "At a charge of −1 the vacancy has moved from the site that is named to a neighbouring one, which may be of another kind. Only the nearest neighbours are listed, so longer bonds may be left out.", "Another form of this crystal is 3 meV per atom lower, so this one may be unstable to a distortion that this supercell can't hold.", "The remaining notes are on the crystal's structure and ground state.", "At its size, the gap in r²SCAN+rVV10 is typically 20 to 40% too narrow, by our tests, and can be under half the real one."]}, "run_times": {"this_property": ["Our DFT code, r²SCAN single point, 2 runs (48 atoms): 19 s (8 k-points) and 29 s (30 k-points) on 16 vCPUs.", "Our DFT code, r²SCAN single point with band energies, 3 runs (48 atoms, 18 k-points): from 20 s (bands at 7 k-points) to 2.4 min (bands at 94 k-points) on 16 vCPUs, summing to 3.6 min.", "Our DFT code, HSE06 single point (48 atoms, 4 k-points): 14 min on 32 vCPUs (Intel Xeon).", "Our DFT code, r²SCAN DFPT Γ-point phonons, permittivity and Born charges with their ground state (48 atoms, 18 k-points, further k-points of its own for the field's response): 93 min on 16 vCPUs (Intel Xeon).", "pydefect, finite-size charge corrections, 17 runs: 2 to 4 s each on 4 vCPUs (AMD EPYC), summing to 49 s.", "Its runs, timed or not, include those on the perfect crystal, and any on an element, but not those behind its hull of competing phases."]}}